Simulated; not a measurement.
{"formula": "Ag4Al", "space_group": "P2_13", "property": "electric field gradients and quadrupole couplings", "method": {"name": "r²SCAN", "program": "dft", "known_error": "In our tests on 74 crystals, 83 quadrupole couplings of various elements lay typically 10% from the measured ones, and within 25% four times in five, though small ones can be far off."}, "notes": ["The gradients are for atoms at rest. Vzz is the tensor's principal value of largest size. A coupling is the size of eQVzz/h, for the isotope's tabulated quadrupole moment Q (Stone, IAEA, INDC(NDS)-0833, 2021). A site's number counts its element's sites in the structure's order."], "caution": "Some of these results are doubtful; see the notes after them.", "structure": {"cell": {"a": 6.962}, "sites": [["Ag", "4a", 0.0643, 0.0643, 0.0643], ["Ag", "12b", 0.0421, 0.8705, 0.7001], ["Al", "4a", 0.6892, 0.6892, 0.6892]], "relaxed_in": "r²SCAN", "starting_structure": "a guess, made by putting other elements into another crystal's structure, and relaxing or resizing it with learned potentials"}, "values": {"sites": {"Ag1": {"Vzz_1e21_V_per_m2": -0.88, "asymmetry": 0.0}, "Ag2": {"Vzz_1e21_V_per_m2": 5.45, "asymmetry": 0.23}, "Al": {"Vzz_1e21_V_per_m2": 0.21, "asymmetry": 0.0, "Vzz_axis": "along ⟨111⟩", "isotope": "27Al", "quadrupole_coupling_size_MHz": 0.733, "highest_NQR_line_MHz": 0.22}}}, "ground_state": {"method": "r²SCAN", "program": "dft", "energy_above_hull_meV_per_atom": 0, "magnetic_order": "none"}, "notes_on_the_results": {"notes": ["At Al, a coarser mesh of k-points changes the gradient by 7%.", "Among the atoms of Al, Vzz lies along 4 different directions.", "By Löwdin's projections, Al's p orbital along the axis of Vzz holds 0.99 electrons, and the two across it 0.97 each on average. These counts move charge from anions to cations, so they compare only between sites with like neighbours, and to about 0.03 electron. In our tests an imbalance of under 0.2 electron followed the gradient poorly.", "At Ag1 and Ag2, a coarser mesh of k-points may change the gradient by up to a quarter, or by 0.04 × 10²¹ V/m² where it is small.", "The remaining notes are on the crystal's structure and ground state.", "Learned potentials relaxed some other structures of this formula and put them higher, and DFT didn't calculate them, so one may still be lower."]}, "run_times": {"this_property": ["r²SCAN single point with electric field gradients (20 atoms, 9×9×9 k-mesh): 37 s on 16 vCPUs (Intel Xeon).", "r²SCAN single point with electric field gradients (20 atoms, 250 k-points): 83 s on 4 vCPUs (Intel Xeon).", "r²SCAN single point (20 atoms, 250 k-points): 1.9 min on 4 vCPUs (Intel Xeon).", "Together these used 23 vCPU-minutes."]}}